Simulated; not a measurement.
{"formula": "MgNi3B2", "space_group": "P6_422", "property": "core-level shift in X-ray photoemission", "of": {"line": "Ni 2p", "reference": "NiAl, in space group 221"}, "method": {"name": "r²SCAN without spin–orbit coupling, with a core electron lifted to the Fermi level on one atom in a supercell of 54 atoms, and the valence electrons relaxed (ΔSCF). Our own script subtracts the reference crystal's result", "program": "VASP 6.6.1", "known_error": "In our tests on 43 lines of metals it missed the measured shifts by 0.3 eV on average, and Pd's and Pt's in intermetallics were about 0.6 too high."}, "notes": ["The sites of Ni are numbered as the structure lists them, and a value without a site is the mean over its atoms.", "A positive shift is a higher binding energy than the reference's. The initial-state part is from the level's depth in the ground state, and the screening part is positive where the hole is screened less well than in the reference. Satellites, vibrations and surfaces are left out.", "The level's depth is from the crystal's own cell, and the screening part from two runs of the supercell with the same settings, with the hole and without. There the hole's atom is a species of its own, and the others may have softer PAW files.", "The reference was calculated at its measured structure."], "structure": {"cell": {"a": 4.843, "c": 8.693}, "sites": [["Mg", "3a", 0, 0, 0], ["Ni", "3d", 0.5, 0, 0.5], ["Ni", "6f", 0.5, 0, 0.2076], ["B", "6i", 0.3868, 0.7736, 0]], "relaxed_in": "r²SCAN", "starting_structure": "a calculated one from the Materials Project"}, "values": {"binding_energy_from_the_fermi_level_eV": 853.15, "binding_energy_shift_eV": 0.35, "initial_state_part_eV": 0.41, "screening_part_eV": -0.06, "binding_energy_from_the_fermi_level_by_site_eV": {"Ni1": 852.76, "Ni2": 853.34}, "binding_energy_shift_by_site_eV": {"Ni1": -0.04, "Ni2": 0.54}, "initial_state_part_by_site_eV": {"Ni1": 0.1, "Ni2": 0.57}, "screening_part_by_site_eV": {"Ni1": -0.13, "Ni2": -0.03}, "counted_from": "the Fermi level", "reference_counted_from": "the Fermi level"}, "ground_state": {"method": "r²SCAN", "program": "our DFT code", "energy_above_hull_meV_per_atom": 0, "magnetic_order": "none"}, "run_times": {"this_property": ["VASP, r²SCAN ground state with its core levels, 2 runs: 33 s (2 atoms, 8,788 k-points) and 3.2 min (18 atoms, 600 k-points) on 16 vCPUs.", "VASP, r²SCAN ΔSCF core-level binding energy from a ground state and a core-hole run, 3 runs (4×4×4 k-mesh): from 3.7 min (32 atoms) to 33 min (54 atoms) on 16 vCPUs (AMD EPYC), summing to 57 min.", "Together these used 16 vCPU-hours.", "Its runs, timed or not, include those on its reference."]}}